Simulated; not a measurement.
{"material": "amorphous Si₄₇N₄₃O₁₀ at 2.877 g/cm³", "nominal_atomic_percent": {"N": 43.0, "O": 10.0, "Si": 47.0}, "how_its_cells_were_made": "Learned potentials (NEPs) cooled 6 melts of about 100 atoms (starting temperature 4000 to 4600 K) at 7.3 to 120 K/ps, at the stated density. Of several coolings of each, the amorphous one of lowest energy was annealed by the learned potential PET-MAD. The amorphous ones were 5 from NEP89 and 1 from the NEP fitted to PBEsol. VASP, in r²SCAN+rVV10 without spin, then relaxed each glass's atoms at 0 K. Springs hindered gas molecules from forming while it was hot. The density is an input. So fast a quench leaves far more dangling bonds than a real film has, and the composition may really crystallise or unmix.", "cell": "Number 5 of 6. One cell's values scatter about the glass's.", "atoms_in_the_cell": {"N": 42, "O": 10, "Si": 46}, "structure": {"method": "A learned potential's quench, last relaxed in r²SCAN+rVV10 by our DFT code.", "cubic_cell_side_angstrom": 10.56, "positions_angstrom": {"N": [[6.19, 5.53, 5.12], [7.04, 3.75, 2.81], [4.21, 8.24, 0.14], [0.18, 9.93, 8.75], [4.95, 2.16, 1.85], [3.88, 7.88, 3.38], [2.59, 6.36, 1.61], [1.8, 10.01, 3.82], [1.57, 7.35, 9.71], [10.34, 9.67, 5.88], [5.06, 3.77, 8.22], [1.1, 8.98, 1.23], [2.61, 0.03, 9.66], [8.67, 2.59, 4.83], [2.14, 2.75, 3.09], [2.19, 10.48, 6.83], [1.52, 4.55, 8.84], [0.81, 1.7, 5.26], [7.9, 4.22, 8.69], [8.04, 6.16, 3.14], [8.8, 5.37, 0.51], [1.24, 2.08, 8.59], [3.81, 8.5, 8.09], [3.92, 5.85, 9.57], [5.95, 4.18, 0.16], [10.23, 3.76, 6.86], [3.75, 1.78, 4.59], [7.33, 6.68, 9.63], [2.25, 7.97, 5.66], [2.49, 3.39, 6.4], [4.41, 9.67, 5.51], [3.18, 5.49, 4.5], [6.58, 8.58, 4.15], [3.38, 2.91, 10.25], [8.99, 1.19, 6.88], [4.77, 10.51, 2.99], [6.46, 0.76, 5.23], [4.98, 0.24, 9.99], [0.16, 1.02, 2.12], [5.07, 5.18, 2.6], [9.83, 3.77, 2.65], [9.89, 6.12, 8.45]], "O": [[4.55, 1.62, 6.97], [6.92, 1.84, 9.07], [6.85, 2.96, 6.62], [8.65, 9.71, 1.51], [10.49, 6.51, 2.15], [2.8, 0.77, 1.52], [8.14, 1.45, 2.52], [4.11, 6.15, 6.81], [9.61, 8.08, 10.3], [0.87, 3.18, 0.65]], "Si": [[7.21, 9.81, 0.72], [9.07, 6.65, 9.88], [7.31, 9.36, 7.67], [3.61, 1.21, 10.51], [1.42, 10.41, 2.14], [1.7, 3.2, 9.85], [1.55, 0.41, 8.39], [0.64, 2.75, 2.2], [7.56, 6.14, 6.13], [6.59, 5.27, 3.49], [3.62, 1.57, 2.9], [9.26, 0.23, 2.58], [1.16, 0.01, 5.41], [8.05, 7.51, 4.27], [8.44, 2.92, 3.21], [9.05, 4.89, 7.51], [4.5, 6.86, 8.2], [3.04, 6.91, 0.05], [6.74, 7.19, 8.07], [1.26, 7.41, 2.15], [7.38, 4.99, 10.16], [3.69, 6.15, 3.01], [0.54, 8.73, 10.07], [5.66, 3.75, 1.8], [3.92, 9.45, 9.53], [2.28, 8.32, 3.99], [1.57, 6.32, 5.72], [9.3, 5.42, 2.14], [6.62, 0.29, 9.36], [1.22, 3.46, 7.53], [4.48, 4.21, 9.73], [4.94, 9.06, 3.93], [4.51, 5.17, 5.54], [9.94, 2.34, 5.93], [7.63, 1.76, 5.9], [9.26, 9.45, 4.54], [2.25, 2.63, 4.84], [6.67, 3.17, 8.21], [4.76, 0.8, 5.58], [5.86, 0.64, 1.95], [9.52, 10.12, 7.41], [1.12, 6.2, 8.36], [7.14, 9.72, 5.37], [5.78, 7.81, 0.89], [3.18, 9.07, 6.58], [4.22, 3.26, 6.77]]}}, "density": {"method": "It's an input.", "g_per_cm3": 2.88}, "pressure": {"method": "The static pressure at that density, in r²SCAN+rVV10 by our DFT code.", "known_error": "It was within 1.5 GPa of VASP's in 19 films. It depends on the quench, and isn't a prediction of a deposited film's stress.", "gpa": 0.3}, "thermal_conductivity": {"method": "Calculated by the harmonic theory of Allen and Feldman, in r²SCAN+rVV10 without spin, by our plane-wave PAW DFT code. That relaxed the cell's atoms again at its volume, to 0.003 eV/Å, and found its force constants by perturbation theory, at 500 eV and the k-point (¼, ¼, ¼). They were interpolated to 4×4×4 wavevectors, with the long-ranged forces of the Born charges. A mode's diffusivity sums its couplings to the others by the heat flux, and we gave that sum's delta function a Gaussian's standard deviation of 1.7 meV, which is four spacings of the lower half of the modes. The modes have Bose–Einstein statistics, and the structure is frozen at every temperature. Anharmonicity, the long free paths of sound waves, any electrons' heat and a film's interfaces are left out.", "known_error": "It failed its check, and can read far too low. For 17 films of silicon nitride, silicon and carbon at room temperature, it gave a median 0.7 of the measured value, and 0.4 to 1.0 for eight in ten. It told them apart no better than one constant does. Hydrogenated silicon came out at a third of the measured value, and a bulk diamond-like carbon at under a tenth. Three carbon films read 0.8 to 1.5 at room temperature, and 0.4 to 0.9 at 100 K.", "cautions": ["Some of these results are doubtful; see the notes after them."], "at_300_k_w_per_m_k": 1.21, "along_x_y_and_z_at_300_k_w_per_m_k": [1.22, 1.18, 1.23], "by_temperature_w_per_m_k": {"100 K": 0.468, "150 K": 0.744, "200 K": 0.951, "250 K": 1.1, "300 K": 1.21, "400 K": 1.36, "500 K": 1.45, "600 K": 1.5}, "notes_on_the_results": {"cautions": ["In this cell, halving or doubling the Gaussian changes the value at 100 K by 10%."]}}, "dielectric_response": {"method": "Perturbation theory in r²SCAN+rVV10 by our DFT code, on a shifted 2×2×2 mesh, with the ions' part from the harmonic modes at Γ. One soft mode can dominate that part in a cell.", "known_error": "These weren't checked against measurements, and defect levels in a quenched cell's gap can inflate them. In 16 cells the electronic constant was a median 7% above that of a method in VASP, and the static one 11%.", "electronic_dielectric_constant": 4.78, "static_dielectric_constant": 9.67, "mean_born_charges_e": {"N": -2.59, "O": -2.22, "Si": 2.85}}, "run_times": ["r²SCAN+rVV10 relaxation, perturbation theory with a field and Allen–Feldman sums in our DFT code (98 atoms): 651 s on 16 vCPUs (AMD EPYC)."]}